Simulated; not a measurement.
{"formula": "AlCr2S4", "space_group": "Fd-3m", "property": "relaxed structure and formation energy", "method": {"name": "r²SCAN", "program": "dft", "known_error": "On magnetic metals in our tests, it missed measured formation enthalpies by 0.08 eV per atom and volumes by 2% on average. Its competing phases and elements may have used one too. Put on one zero, their energies agreed within 0.13 meV per atom in nine of ten, but about one magnetic run in fifty ended in another state."}, "notes": ["A learned potential took the relaxation's first steps, and DFT finished it. No distortion of lower symmetry was looked for, except any that an order of spins or orbitals brings, so the crystal may be unstable against one.", "The hull is built from a list of measured and predicted phases of these elements, in the same method. Most of those were relaxed by a learned potential and then loosely by DFT, which in a few left the potential's cell as it was.", "In our tests the cohesive energies of 22 transition metals missed by 0.4 eV per atom on average, and a compound carries its elements' errors in proportion.", "The states at the Fermi level are averaged over about 0.1 eV.", "The formation energy is relative to fcc Al, antiferromagnetic bcc Cr and orthorhombic S₈.", "Our list of phases has no other structure of this formula, so none was compared.", "Without a U, r²SCAN can turn an insulating sulfide or selenide with moments into a metal, as r²SCAN did GaV₄S₈ in our tests, though most such metals had no gap in HSE06 either.", "r²SCAN can give a metal moments that are too large, or that the real one lacks, and can choose the wrong order."], "caution": "Some of these results are doubtful; see the notes after them.", "structure": {"origin_choice": 2, "cell": {"a": 10.044}, "sites": [["Al", "8a", 0.125, 0.125, 0.125], ["Cr", "16d", 0.5, 0.5, 0.5], ["S", "32e", 0.2563, 0.2563, 0.2563]], "relaxed_in": "r²SCAN", "before_relaxation": {"source": "a calculated one from the Alexandria database", "space_group": "Fd-3m", "origin_choice": 2, "cell": {"a": 10.018}, "sites": [["Al", "8a", 0.125, 0.125, 0.125], ["Cr", "16d", 0.5, 0.5, 0.5], ["S", "32e", 0.2575, 0.2575, 0.2575]]}}, "values": {"formation_energy_eV_per_atom": -1.076, "energy_above_hull_meV_per_atom": 28, "cohesive_energy_eV_per_atom": 4.27, "band_gap_eV": 0.0, "states_at_fermi_level_per_eV_per_atom": 0.42, "unenhanced_sommerfeld_coefficient_mJ_per_K2_per_mol_of_atoms": 0.99, "density_g_per_cm3": 3.4, "volume_Å3_per_atom": 18.09, "magnetic_order": "ferromagnetic", "kind_of_order_is_decided_in_this_method": false, "net_moment_μB_per_formula_unit": 6.82, "dimensions_of_bonding": 3, "is_polar": false, "nearest_neighbours_Å": {"Al–S": 2.28, "Cr–S": 2.45}, "neighbours": {"Al": "4 S at 2.28 Å [AlS₄ tetrahedron]", "Cr": "6 S at 2.45 Å [CrS₆ octahedron]", "S": "1 Al at 2.28 Å and 3 Cr at 2.45 Å"}, "shortest_distances_of_other_pairs_Å": {"Cr–Cr": 3.55}, "lowest_mixture_of_other_formulas": [{"formula": "AlCr5S8", "space_group": "F-43m", "share_of_atoms": 0.786, "formation_energy_eV_per_atom": -1.078, "structure_is_from": "OQMD"}, {"formula": "Al2S3", "space_group": "I4_1/amd", "share_of_atoms": 0.204, "formation_energy_eV_per_atom": -1.244, "structure_is_from": "the Materials Project"}, {"formula": "CrAl", "space_group": "Pm-3m", "share_of_atoms": 0.01, "formation_energy_eV_per_atom": -0.232, "structure_is_by_analogy": true}], "energy_above_that_mixture_meV_per_atom": 28}, "notes_on_the_results": {"notes": ["Through its 4 S, Al shares corners with 12 Cr. Through its 6 S, Cr shares edges with 6 Cr, and corners with 6 Al.", "The relaxed crystal is itself among the listed phases, one from Alexandria.", "The magnetic order is undecided, since the lowest states are too close to rank with confidence."]}, "run_times": {"relaxation_and_ground_state": ["The learned potential PET-OMat, first guess at the structure, which DFT may not use (14 atoms): 12 s on 4 vCPUs (AMD EPYC).", "r²SCAN single point, 6 runs (spin-polarised): from 5 s (14 atoms, 4×4×4 k-mesh) to 40 s (28 atoms, 108 k-points, light settings) on 4 vCPUs, summing to 2.4 min.", "r²SCAN single point, 4 runs (spin-polarised): from 13 s (14 atoms, 7×7×7 k-mesh) to 17 s (28 atoms, 108 k-points, light settings) on 16 vCPUs, summing to 61 s.", "r²SCAN relaxation, 2 runs (spin-polarised): 15 s (14 atoms, 6×6×6 k-mesh, 6 steps) and 66 s (28 atoms, 72 k-points, 8 steps) on 4 vCPUs.", "r²SCAN relaxation, 2 runs (14 atoms, 6×6×6 k-mesh, spin-polarised, 5 steps): 4 s each on one H100 GPU.", "r²SCAN single point with band energies (14 atoms, 7×7×7 k-mesh, bands at 45 k-points, spin-polarised): 18 s on 16 vCPUs (AMD EPYC).", "Together these used 37 vCPU-minutes and 8 s of an H100."]}}